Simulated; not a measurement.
{"formula": "Sr3YIr8", "space_group": "R3m", "property": "orbital make-up of the electronic states", "method": {"name": "r²SCAN, with Löwdin's projections of the states", "program": "our DFT code", "known_error": "In our tests on 61 crystals, our DFT code and VASP agreed within 0.05 eV on a centre and 1 point on a share nine times in ten, but another choice of orbitals often changes a share by 10 to 60% of itself, and typically moves a centre by 0.1 eV, or by 0.3 for an early metal's d and 0.7 for a metal's p."}, "notes": ["Our DFT code projects the states on free atoms' orbitals, made orthogonal by Löwdin's method, and our own script averages over energy, so counts and shares are approximate.", "A shell's centre is the mean energy of the middle 80% of its filled states, over all its element's atoms, and its marks are the means around their 10% and 90% points. Its count includes its share of the bonds, so a formally empty shell has one too.", "Energies are from the Fermi level, and states are counted down to −12 eV, or −17 for Y 4d. A shell may have gaps between its marks, so its centre is a mean and needn't be a level. Weight in a distant band can pull a mark far out, and the centre too.", "Densities of states are of both spins, and are converged to about 5%, except beside narrow peaks and in dips. Those at the Fermi level are averaged over about 0.1 eV, so beside a steep edge they take in its tail.", "The rest of the states lies in shells that aren't named, such as most elements' outer s, or in no orbital, as between the atoms. Most metals' empty p shells aren't projected on, so their neighbours' counts and shares take in part of that weight.", "The empty d shell of Sr is projected on for the shares, and not for the counts.", "The d shells of Sr and Y are wide enough to take in part of the neighbours' states, so their weight in the filled states and at the Fermi level can be too high.", "These states are calculated without spin–orbit coupling, which would split Ir 5d."], "caution": "The crystal's structure or ground state is in some doubt; see the notes after the results.", "values": {"filled_shells": {"Y 4d": {"electrons_per_atom": 2.1, "centre_eV": -2.84, "lower_mark_eV": -5.4, "upper_mark_eV": -0.9}, "Ir 5d": {"electrons_per_atom": 8.1, "centre_eV": -2.62, "lower_mark_eV": -4.8, "upper_mark_eV": -0.6}}, "states_at_the_fermi_level_per_eV_per_atom": 0.72, "mean_states_per_eV_per_atom_in_ranges_from_the_fermi_level": {"−1.5 to 0 eV": 1.17, "−0.3 to 0 eV": 0.83, "0 to 0.3 eV": 0.71, "0 to 1.5 eV": 0.58}, "shares_at_the_fermi_level_percent": {"Ir 5d": 89, "Sr 4d": 4, "Y 4d": 2, "the rest": 5}, "states_at_the_fermi_level_per_eV_per_atom_of_its_element": {"Sr 4d": 0.11, "Y 4d": 0.17, "Ir 5d": 0.96}}, "structure": {"cell": {"a": 5.42, "c": 26.486}, "sites": [["Sr", "3a", 0, 0, 0], ["Sr", "3a", 0, 0, 0.124], ["Sr", "3a", 0, 0, 0.4969], ["Y", "3a", 0, 0, 0.6232], ["Ir", "3a", 0, 0, 0.3106], ["Ir", "3a", 0, 0, 0.8106], ["Ir", "9b", 0.1646, 0.8354, 0.8963], ["Ir", "9b", 0.1686, 0.8314, 0.392]], "relaxed_in": "r²SCAN", "starting_structure": "a calculated one from the Alexandria database"}, "ground_state": {"method": "r²SCAN", "program": "our DFT code", "energy_above_hull_meV_per_atom": 41, "magnetic_order": "ferromagnetic", "kind_of_order_is_decided_in_this_method": false}, "notes_on_the_results": {"notes": ["Within 1.5 eV of the Fermi level the density of states, per eV and atom and averaged over about 0.1 eV, is highest (1.78) at −0.75 eV. Within 1.5 eV of the Fermi level it is lowest (0.36) at +0.60 eV.", "The remaining notes are on the crystal's structure and ground state.", "The magnetic order is undecided, since the lowest states are too close to rank with confidence. DFT often gives a metal weak moments that the real one lacks, so this one's may not be real.", "The moments vanish in a run with spin–orbit coupling, so the magnetic order that is given may exist only without it."]}, "run_times": {"this_property": ["Our DFT code, r²SCAN single point with density of states, 2 runs (12 atoms, 8×8×8 k-mesh, 14×14×14 k-mesh for the density of states, spin-polarised): 3.0 to 3.3 min each on 16 vCPUs (AMD EPYC).", "Of these, the runs added for the analysis of the shells (methods run: r²SCAN) used 49 vCPU-minutes.", "Of these, the runs added for the analysis of the Fermi level (methods run: r²SCAN) used 53 vCPU-minutes.", "A calculation may also rest on runs that weren't added for it."]}}